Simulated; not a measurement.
{"formula": "ScNbP", "space_group": "Pnma", "property": "plasma frequency and Fermi velocity", "method": {"name": "r²SCAN", "program": "The DFT code and BoltzTraP2 26.3.1", "known_error": "In our tests on 28 metals, its plasma frequencies missed the measured ones by 13% in the median and were mostly too high, most of all in the magnets Fe and FeSn, at 1.7 and 2.6 times the measured."}, "notes": ["BoltzTraP2 interpolated the bands from 180 irreducible k-points. The sums over the Fermi surface are at 300 K, without spin–orbit coupling. The plasma frequency is Drude's, unscreened. All electrons are taken to have one mean free path λ, which isn't calculated. Correlations that make electrons heavier are left out."], "values": {"plasma_frequency_eV": 2.9, "rms_fermi_velocity_1e5_m_per_s": 3.6, "resistivity_times_mean_free_path_1e-16_ohm_m2": 21.7, "lowest_plasma_frequency_eV": 2.2, "highest_plasma_frequency_eV": 3.37, "resistivity_times_mean_free_path_along_best_axis_1e-16_ohm_m2": 15.1, "resistivity_times_mean_free_path_along_worst_axis_1e-16_ohm_m2": 40.5}, "structure": {"cell": {"a": 6.919, "b": 3.58, "c": 8.282}, "sites": [["Sc", "4c", 0.0391, 0.25, 0.1642], ["Nb", "4c", 0.1331, 0.25, 0.5565], ["P", "4c", 0.258, 0.25, 0.8575]], "relaxed_in": "r²SCAN", "starting_structure": "a calculated one from the Open Quantum Materials Database"}, "ground_state": {"method": "r²SCAN", "program": "dft", "energy_above_hull_meV_per_atom": 0, "magnetic_order": "none"}, "notes_on_the_results": {"notes": ["The plasma frequency is 3.37 eV along b, 3.01 along c and 2.20 along a, with a root mean square of 2.90. On their own k-mesh, these sums have 0.43 states per eV and atom at the Fermi level.", "The resistivity times λ is 15.1 × 10⁻¹⁶ Ω m² along b, 21.2 along c and 40.5 along a, with a harmonic mean of 21.7."]}, "run_times": {"this_property": ["r²SCAN single point with band energies, 3 runs (12 atoms, 216 k-points): from 10 s (bands at 75 k-points) to 15 s (bands at 320 k-points) on 16 vCPUs (AMD EPYC), summing to 40 s.", "BoltzTraP2, band interpolation and Boltzmann transport, 2 runs (12 atoms): 3 s (6 bands, 75 irreducible k-points) and 3 s (5 bands, 180 irreducible k-points) on 4 vCPUs (Intel Xeon).", "Together these used 11 vCPU-minutes."]}}